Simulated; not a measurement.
{"material": "an amorphous solid of 49.0% Na₂O, 1.0% La₂O₃, 50.0% B₂O₃ by moles", "nominal_atomic_percent": {"B": 24.88, "La": 0.5, "Na": 24.38, "O": 50.25}, "how_its_cells_were_made": "The learned potential PET-MAD-S 1.6 cooled 6 melts of about 100 atoms (starting temperature 1600 to 2500 K) at 44 to 70 K/ps, with its pressure corrected to DFT's, to 45% of their starting temperature, and then to 300 K in a few ps. VASP, in r²SCAN+rVV10 without spin, then relaxed each glass's atoms and volume at 0 K. Springs kept the hot anions from pairing. So fast a quench leaves more disorder than a real glass has, and the composition may really crystallise or unmix.", "cell": "Number 6 of 6. One cell's values scatter about the glass's.", "atoms_in_the_cell": {"B": 25, "La": 1, "Na": 24, "O": 51}, "structure": {"method": "A learned potential's quench, last relaxed in r²SCAN+rVV10 by our DFT code.", "cubic_cell_side_angstrom": 10.829, "positions_angstrom": {"B": [[8.66, 6.14, 3.76], [0.04, 2.41, 1.28], [9.68, 2.33, 10.03], [3.91, 0.72, 4.12], [9.16, 8.48, 9.27], [7.29, 1.9, 3.34], [3.69, 10.28, 0.55], [7.59, 8.98, 6.23], [5.69, 2.11, 5.28], [4.73, 5.84, 9.99], [1.13, 8.37, 4.11], [2.44, 7.51, 6.1], [3.68, 3.63, 9.57], [4.47, 6.52, 4.96], [9.65, 2.11, 3.18], [5.61, 4.08, 0.7], [1.86, 4.92, 0.07], [3.51, 1.14, 9.59], [5.72, 10.48, 5.31], [0.59, 3.23, 6.66], [2.47, 3.71, 5.39], [8.14, 6.89, 7.65], [9.33, 2.63, 7.75], [8.15, 7.5, 2.51], [4.73, 4.25, 5.99]], "La": [[2.74, 2.82, 2.13]], "Na": [[5.89, 1.37, 0.93], [0.83, 0.01, 9.94], [7.65, 4.26, 5.98], [3.03, 8.76, 9.06], [0.98, 7.76, 0.44], [5.81, 5.18, 3.07], [3.5, 8.83, 2.72], [10.71, 8.73, 6.9], [5.55, 6.79, 7.53], [10.32, 5.43, 8.8], [8.41, 4.25, 1.25], [6.17, 9.53, 2.83], [2.35, 5.7, 8.01], [6.77, 3.71, 8.7], [6.21, 8.25, 10.79], [9.33, 9.7, 4.09], [1.16, 10.43, 2.22], [0.91, 0.74, 5.01], [3.63, 1.7, 7.02], [8.42, 1.12, 5.65], [0.34, 5.41, 4.88], [2.45, 6.18, 2.97], [8.04, 0.13, 8.36], [8.8, 10.09, 0.41]], "O": [[4.51, 6.93, 3.72], [3.8, 7.06, 6.05], [8.09, 2.36, 7.41], [4.85, 9.83, 1.09], [7.92, 8.98, 9.47], [1.4, 5.82, 10.04], [1.25, 8.18, 2.77], [9.44, 1.04, 9.92], [6.03, 0.82, 5.94], [4.38, 4.74, 9.1], [1.74, 7.29, 4.91], [2.93, 0.34, 8.71], [8.91, 7.54, 3.72], [9.82, 1.03, 3.92], [7.88, 6.09, 2.52], [2.63, 3.74, 10.42], [4.38, 1.94, 4.59], [2.37, 4.19, 4.16], [7.44, 7.69, 6.72], [8.61, 9.8, 6.36], [1.0, 1.53, 0.95], [2.8, 0.65, 3.39], [6.62, 3.48, 0.07], [1.95, 7.9, 7.25], [7.67, 5.67, 7.88], [10.0, 2.99, 0.39], [6.76, 2.58, 4.44], [0.61, 9.41, 4.75], [9.01, 5.22, 4.57], [10.75, 2.81, 2.62], [4.93, 3.52, 1.76], [6.43, 9.32, 5.45], [5.22, 5.44, 0.39], [8.4, 2.6, 2.81], [6.88, 0.74, 2.88], [2.52, 9.63, 0.43], [10.42, 2.29, 6.91], [4.06, 2.39, 9.14], [10.31, 8.87, 9.87], [0.59, 4.51, 6.96], [1.71, 4.84, 1.41], [3.4, 4.17, 6.33], [5.51, 3.17, 6.31], [4.61, 10.38, 4.48], [9.29, 7.41, 8.27], [1.66, 2.67, 5.9], [4.64, 7.08, 9.55], [7.8, 8.47, 1.73], [5.26, 5.35, 5.37], [3.77, 0.87, 0.1], [9.66, 3.24, 8.97]]}}, "density": {"method": "The volume that VASP's r²SCAN+rVV10 gave after the learned potential's quench.", "known_error": "It was 4% from the measured density (root mean square) in 45 oxide glasses and dense films.", "g_per_cm3": 2.32}, "thermal_conductivity": {"method": "Calculated by the harmonic theory of Allen and Feldman, in r²SCAN+rVV10 without spin, by our plane-wave PAW DFT code. That relaxed the cell's atoms again at its volume, to 0.003 eV/Å, and found its force constants by perturbation theory, at 500 eV and Γ. They were interpolated to 4×4×4 wavevectors, with the long-ranged forces of the Born charges. A mode's diffusivity sums its couplings to the others by the heat flux, and we gave that sum's delta function a Gaussian's standard deviation of 1.1 meV, which is four spacings of the lower half of the modes. The modes have Bose–Einstein statistics, and the structure is frozen at every temperature. Anharmonicity, the long free paths of sound waves, any electrons' heat and a film's interfaces are left out.", "known_error": "It usually reads low, and it failed its check on films. For about 55 bulk oxide glasses at room temperature, it gave a median 0.8 of the measured value, and 0.65 to 1.1 for eight in ten. About a quarter of those were measured as diffusivities, which we multiplied by our own heat capacities. For 19 oxide and nitride films the median was 0.8 too, but that range was 0.5 to 1.6, and it predicted the changes between one laboratory's films no better than assuming none. In–Zn and In–Ga–Zn oxides read 0.45 to 0.75, and no oxide of Hf or Zr could be checked. Other temperatures are nearly unchecked, and the cold values can be much lower still, as Si₃N₄'s was at 100 K.", "cautions": ["Some of these results are doubtful; see the notes after them."], "at_300_k_w_per_m_k": 0.58, "along_x_y_and_z_at_300_k_w_per_m_k": [0.527, 0.623, 0.591], "by_temperature_w_per_m_k": {"100 K": 0.389, "150 K": 0.478, "200 K": 0.527, "250 K": 0.558, "300 K": 0.58, "400 K": 0.614, "500 K": 0.638, "600 K": 0.656}, "notes_on_the_results": {"cautions": ["In this cell, some interpolated modes away from Γ are imaginary, and are left out."]}}, "dielectric_response": {"method": "Perturbation theory in r²SCAN+rVV10 by our DFT code, on a shifted 2×2×2 mesh, with the ions' part from the harmonic modes at Γ. One soft mode can dominate that part in a cell.", "known_error": "These weren't themselves checked against measurements. In 356 oxide cells both constants were a median 2% above those of a method in VASP, whose static constant erred by about 25% against measured oxides. That one was 1.6 to 1.8 times too high for five of nine films with much La or Zr, and only 0.4 to 0.6 of the four highest measured constants, those of Nb₂O₅, SrTa₂O₆, LaLuO₃ and a bismuth borate.", "electronic_dielectric_constant": 2.25, "static_dielectric_constant": 6.79, "mean_born_charges_e": {"B": 1.93, "La": 3.61, "Na": 1.05, "O": -1.51}}, "run_times": ["r²SCAN+rVV10 relaxation, perturbation theory with a field and Allen–Feldman sums in our DFT code (101 atoms): 501 s on 16 vCPUs (AMD EPYC)."]}